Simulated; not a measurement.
{"series": "Wet etching by H₃PO₄, with 2 further water molecules: Si–OSi(OH)₃, with OH or F on the centre", "what_changes": "the number of F groups on the centre", "about": "These values are gathered from the members' own records, and the series may have further members that aren't given here. A pair of members is compared in the methods that have both. The methods disagree on it if two put it in opposite orders, each by more than any stated margin, and it's otherwise too close to tell if one is within that margin. Signs are counted likewise. A percentage is null where the mean size is within the margin. Agreement between methods doesn't show that they're right.", "quantities": [{"quantity": "the free-energy barrier at 25 °C, in kJ/mol, as the largest rise from the separate reactants, their complex or an intermediate", "methods_and_checks": ["Each cluster is a free molecule, whose name gives the bond that breaks after a dash, or as atoms 1 and 2 of its SMILES, and one step's rate isn't a film's etch rate. The functionals' values are def2-TZVPD single points by PySCF 2.15.1, in SMD water unless another continuum is named, on B3LYP-D4's structures, which a learned potential proposed, and with B3LYP-D4's vibrations. Any CCSD(T) is Psi4 1.11's DLPNO, with MP2's correction to the basis limit and ωB97M-V's solvation. The separate reactants are the cluster alone, and the etchant with its waters, each at 1 mol/L but for water, which is pure. Every method's barrier is along the path whose top is the lowest found by ωB97M-V, though it may start from a minimum beside that path, and every method's highest free energy is on that same path, which needn't be the lowest by the other methods. These calculations missed their check against measurements. ωB97M-V's barriers are 13 kJ/mol (17%) off on average for molecules in water, and order 49 of 53 clearly different pairs rightly, but its differences are about as far off as the measured ones are large. Against films' etch rates it's 27 kJ/mol (30%) off for Si, Ge and their compounds, and 44 (54%) too low for metals' oxides. It orders only 24 of 35 clear pairs of films rightly, and wrongly makes nitride faster than silica in dilute HF, and Ge slower than Si in H₂O₂."], "members": [{"member": "Si(OH)₃–OSi(OH)₃", "note": "Associative.", "ωB97M-V": 73.0, "LC-ωPBE-D3(BJ)": 77.9, "ωB97M-V in C-PCM": 69.3}, {"member": "Si(OH)₂F–OSi(OH)₃", "note": "Associative.", "ωB97M-V": 53.2, "PBE0-D3(BJ)": 56.3, "r²SCAN-D4": 50.3, "LC-ωPBE-D3(BJ)": 50.3, "ωB97M-V in C-PCM": 56.1}, {"member": "SiF₃–OSi(OH)₃", "note": "Associative. Its record lists a doubt.", "ωB97M-V": 51.0, "PBE0-D3(BJ)": 52.9, "r²SCAN-D4": 43.3, "LC-ωPBE-D3(BJ)": 47.2, "ωB97M-V in C-PCM": 57.5}]}, {"quantity": "the path's highest free energy above the separate reactants at 25 °C, in kJ/mol", "methods_and_checks": ["Each cluster is a free molecule, whose name gives the bond that breaks after a dash, or as atoms 1 and 2 of its SMILES, and one step's rate isn't a film's etch rate. The functionals' values are def2-TZVPD single points by PySCF 2.15.1, in SMD water unless another continuum is named, on B3LYP-D4's structures, which a learned potential proposed, and with B3LYP-D4's vibrations. Any CCSD(T) is Psi4 1.11's DLPNO, with MP2's correction to the basis limit and ωB97M-V's solvation. The separate reactants are the cluster alone, and the etchant with its waters, each at 1 mol/L but for water, which is pure. Every method's barrier is along the path whose top is the lowest found by ωB97M-V, though it may start from a minimum beside that path, and every method's highest free energy is on that same path, which needn't be the lowest by the other methods. These calculations missed their check against measurements. ωB97M-V's barriers are 13 kJ/mol (17%) off on average for molecules in water, and order 49 of 53 clearly different pairs rightly, but its differences are about as far off as the measured ones are large. Against films' etch rates it's 27 kJ/mol (30%) off for Si, Ge and their compounds, and 44 (54%) too low for metals' oxides. It orders only 24 of 35 clear pairs of films rightly, and wrongly makes nitride faster than silica in dilute HF, and Ge slower than Si in H₂O₂."], "members": [{"member": "Si(OH)₃–OSi(OH)₃", "ωB97M-V": 73.0, "LC-ωPBE-D3(BJ)": 77.9, "ωB97M-V in C-PCM": 69.3}, {"member": "Si(OH)₂F–OSi(OH)₃", "ωB97M-V": 53.2, "PBE0-D3(BJ)": 48.4, "r²SCAN-D4": 41.9, "LC-ωPBE-D3(BJ)": 50.3, "ωB97M-V in C-PCM": 52.4}, {"member": "SiF₃–OSi(OH)₃", "ωB97M-V": 51.0, "PBE0-D3(BJ)": 52.9, "r²SCAN-D4": 40.9, "LC-ωPBE-D3(BJ)": 47.2, "ωB97M-V in C-PCM": 57.5}]}, {"quantity": "the free energy of the whole reaction with the neutral reagent, between separate molecules with no explicit water at 25 °C, in kJ/mol", "methods_and_checks": ["Each cluster is a free molecule, whose name gives the bond that breaks after a dash, or as atoms 1 and 2 of its SMILES, and one step's rate isn't a film's etch rate. The functionals' values are def2-TZVPD single points by PySCF 2.15.1, in SMD water unless another continuum is named, on B3LYP-D4's structures, which a learned potential proposed, and with B3LYP-D4's vibrations. Any CCSD(T) is Psi4 1.11's DLPNO, with MP2's correction to the basis limit and ωB97M-V's solvation. The separate reactants are the cluster alone, and the etchant with its waters, each at 1 mol/L but for water, which is pure.", "Against eight measured equilibria, ωB97M-V's net reactions are 28 kJ/mol (109%) too favourable for the four in which HF replaces a borate's OH, and 6 (47%) off on average for the rest."], "members": [{"member": "Si(OH)₃–OSi(OH)₃", "ωB97M-V": 7.5, "PBE0-D3(BJ)": 7.2, "r²SCAN-D4": 7.6, "LC-ωPBE-D3(BJ)": 7.4, "CCSD(T)": 7.5, "ωB97M-V in C-PCM": 6.6}, {"member": "Si(OH)₂F–OSi(OH)₃", "ωB97M-V": 15.3, "PBE0-D3(BJ)": 15.3, "r²SCAN-D4": 15.9, "LC-ωPBE-D3(BJ)": 15.0, "CCSD(T)": 15.6, "ωB97M-V in C-PCM": 17.3}, {"member": "SiF₃–OSi(OH)₃", "ωB97M-V": 23.7, "PBE0-D3(BJ)": 23.8, "r²SCAN-D4": 23.9, "LC-ωPBE-D3(BJ)": 24.0, "CCSD(T)": 24.0, "ωB97M-V in C-PCM": 25.8}], "agreement": {"margin": 4.0, "all methods": {"on_each_member's_sign": {"agree": 3, "disagree": 0}, "on_each_pair's_order": {"agree": 3, "disagree": 0}}, "PBE0-D3(BJ) against ωB97M-V": {"on_each_member's_sign": {"agree": 3, "disagree": 0}, "on_each_pair's_order": {"agree": 3, "disagree": 0}, "mean_difference": -0.0667, "mean_absolute_difference_as_percent_of_the_mean_size": 0.9, "mean_absolute_difference_in_changes_between_members_as_percent_of_their_mean_size": 2.5}, "r²SCAN-D4 against ωB97M-V": {"on_each_member's_sign": {"agree": 3, "disagree": 0}, "on_each_pair's_order": {"agree": 3, "disagree": 0}, "mean_difference": 0.3, "mean_absolute_difference_as_percent_of_the_mean_size": 1.9, "mean_absolute_difference_in_changes_between_members_as_percent_of_their_mean_size": 3.1}, "LC-ωPBE-D3(BJ) against ωB97M-V": {"on_each_member's_sign": {"agree": 3, "disagree": 0}, "on_each_pair's_order": {"agree": 3, "disagree": 0}, "mean_difference": -0.0333, "mean_absolute_difference_as_percent_of_the_mean_size": 1.5, "mean_absolute_difference_in_changes_between_members_as_percent_of_their_mean_size": 3.7}, "CCSD(T) against ωB97M-V": {"on_each_member's_sign": {"agree": 3, "disagree": 0}, "on_each_pair's_order": {"agree": 3, "disagree": 0}, "mean_difference": 0.2, "mean_absolute_difference_as_percent_of_the_mean_size": 1.3, "mean_absolute_difference_in_changes_between_members_as_percent_of_their_mean_size": 1.9}, "ωB97M-V in C-PCM against ωB97M-V": {"on_each_member's_sign": {"agree": 3, "disagree": 0}, "on_each_pair's_order": {"agree": 3, "disagree": 0}, "mean_difference": 1.07, "mean_absolute_difference_as_percent_of_the_mean_size": 10.8, "mean_absolute_difference_in_changes_between_members_as_percent_of_their_mean_size": 18.5}}}]}